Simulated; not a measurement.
{"formula": "HgGeS", "space_group": "P3m1", "property": "refractive index and optical absorption", "method": {"name": "r²SCAN+rVV10 by independent particles, moved to HSE06's gap, without excitons, local fields, phonons or spin–orbit coupling", "program": "dft", "known_error": "In our tests on 54 crystals with direct gaps over 1.2 eV, it missed the refractive index measured below the gap by 3% on average, while Abbe numbers were about a quarter too high, and absorption near the edge was often only half the measured."}, "notes": ["Local fields would lower the index and the absorption most for light polarised perpendicular to its layers. In our tests on four layered semiconductors, that index less the one within the layers was 0.2 to 0.6 too high, so a large birefringence may be half the real one, and a small one many times too small or of the wrong sign.", "The onsets share the error of HSE06's gap. In our tests on 150 semiconductors to which it gave 1 to 4 eV, HSE06 missed the measured gap by 0.3 eV on average, and was up to about 1 eV too narrow in ionic ones.", "The remaining notes are on the crystal's structure and ground state.", "Without spin–orbit coupling, a narrow gap in r²SCAN+rVV10 of a compound of Sb, Te, Hg or Tl can be too wide as well as too narrow."], "caution": "Some of these results are doubtful; see the notes after them.", "structure": {"cell": {"a": 3.438, "c": 7.331}, "sites": [["Hg", "1a", 0, 0, 0], ["Ge", "1b", "1/3", "2/3", 0.3986], ["S", "1c", "2/3", "1/3", 0.5833]], "relaxed_in": "r²SCAN+rVV10", "starting_structure": "a calculated one from the Alexandria database"}, "values": {"refractive_index_at_long_wavelengths": 3.42, "electronic_permittivity": 11.7, "refractive_index_at_589_nm": 3.89, "refractive_index_at_589_nm_by_polarisation": {"across c": 3.76, "along c": 4.18}, "birefringence_at_long_wavelengths": 0.272, "birefringence_at_589_nm": 0.413, "abbe_number": null, "onset_of_direct_absorption_at_1_per_μm_eV": 1.74, "onset_above_band_gap_eV": 0.71, "onset_of_direct_absorption_at_10_per_μm_eV": 1.8, "direct_absorption_at_589_nm_per_μm": 39, "efficiency_of_an_ideal_solar_cell_0.5_μm_thick_by_direct_absorption_percent": 14.3}, "ground_state": {"method": "r²SCAN+rVV10", "program": "dft", "energy_above_hull_meV_per_atom": 83, "magnetic_order": "none"}, "notes_on_the_results": {"notes": ["Every transition is moved up by 0.17 eV, which makes the least direct gap 1.70 eV, as in HSE06. The band gap in HSE06 is 1.03 eV, and without phonons nothing is absorbed between the two.", "The transition across r²SCAN+rVV10's least direct gap, at K, is allowed: its Kane energy 2|p|²/m is 1.9 eV, as a mean over polarisations (0.00 across c and 5.6 along c).", "The polarisations' onsets lie close together: their spread, from where one reaches 1 per μm to where all do, is 0.05 eV.", "Up to 9 eV, the mean ε₂, smoothed, has peaks of 15 at 2.0 eV, 13 at 3.1 eV, 12 at 4.7 eV and 8.9 at 6.3 eV.", "Light of 589 nm lies above the direct gap, so the index there is the real part of a complex one, which we haven't tested and which can change fast with the wavelength. The mean index doesn't rise from 656 nm to 486, where it is 4.80 and 3.40, so it has no Abbe number.", "Sunlight (AM1.5G) offers 46.6 mA/cm² above the band gap of 1.03 eV, of which a film 500 nm thick on a mirror, with no reflection at its front, absorbs 21.6. With only the radiative loss of a perfect absorber with that gap, a film's efficiency would be 14.3%. That counts only direct absorption. With so indirect a gap a real film also absorbs with a phonon's help, as silicon does, and could be far more efficient.", "Spin–orbit coupling, which is left out, narrows the least direct gap by 0.06 eV, and may move the onsets by as much."]}, "run_times": {"this_property": ["HSE06 single point with band energies (3 atoms, 243 k-points, bands at 6 k-points): 86 s on 16 vCPUs (Intel Xeon).", "r²SCAN+rVV10 single point with independent-particle optics, 2 runs (3 atoms, 500 k-points): 11 s (1 k-point for the optics, 7 empty bands) and 94 s (15 empty bands) on 4 vCPUs (AMD EPYC).", "Together these used 30 vCPU-minutes."]}}